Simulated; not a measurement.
{"formula": "YTiAs", "space_group": "P4/nmm", "property": "surface energy and work function", "of": {"face": "(0 0 1)", "termination": "Y, with As at 0.88 Å beneath it as cut"}, "method": {"name": "r²SCAN on a slab", "program": "dft", "known_error": "In our r²SCAN tests on four faces of Fe and Ni, work functions were 0.25 to 1.0 eV too low, and Fe's mean surface energy matched measurement; other magnets' are untested."}, "notes": ["The slab was started in the crystal's magnetic order, and no other was tried at the face.", "The surface stress is rough: in our test on one face of a metal, it went from 0.8 to 1.9 N/m with the mesh and the thickness.", "The cut breaks 25.6 Y–Y (3.60 Å) and 12.8 Y–As (3.15 Å) bonds per nm², for the two new faces together.", "The slab is bare and stoichiometric. A learned potential (PET-OMat) chose its cut and starting positions, from which r²SCAN relaxed it. A reconstruction may have been missed, and no other thickness was tried."], "caution": "Some of these results are doubtful; see the notes after them.", "structure": {"origin_choice": 2, "cell": {"a": 3.956, "c": 7.737}, "sites": [["Y", "2c", 0.25, 0.25, 0.3533], ["Ti", "2a", 0.75, 0.25, 0], ["As", "2c", 0.25, 0.25, 0.7607]], "relaxed_in": "r²SCAN", "starting_structure": "a calculated one from the Alexandria database", "slab": {"atoms": 12, "thickness_A": 15.5, "surface_cell": {"a": 3.96, "b": 3.96, "gamma": 90.0}}}, "values": {"surface_energy_J_per_m2": 1.01, "work_function_eV": 2.61, "tensile_surface_stress_averaged_over_directions_N_per_m": 0.4, "outer_atoms_move_out_from_slab_middle_A": {"Y": -0.13}}, "ground_state": {"method": "r²SCAN", "program": "dft", "energy_above_hull_meV_per_atom": 75, "magnetic_order": "ferromagnetic", "kind_of_order_is_decided_in_this_method": false}, "notes_on_the_results": {"notes": ["Those differ slightly, which adds to the error of any difference between the runs, and can by itself fail a check.", "The remaining notes are on the crystal's structure and ground state.", "The magnetic order is undecided, since the lowest states are too close to rank with confidence. DFT often gives a metal weak moments that the real one lacks, so this one's may not be real."]}, "run_times": {"this_property": ["The learned potential PET-OMat, first guess at the structure, which DFT may not use (6 atoms): 7 s on 4 vCPUs (Intel Xeon).", "The learned potential PET-OMat, screening and relaxations of candidate slabs, 3 runs (at most 96 atoms): from 29 s (1 face) to 69 s (12 faces) on 16 vCPUs (AMD EPYC), summing to 2.3 min.", "r²SCAN relaxation in a fixed cell (12 atoms, 100 k-points, spin-polarised, cell with vacuum, 5 steps): 14 s on 16 vCPUs (AMD EPYC).", "r²SCAN single point, 9 runs (spin-polarised): from 12 s (6 atoms, 1,764 k-points) to 3.9 min (36 atoms, 56 k-points, cell with vacuum) on 16 vCPUs, summing to 11 min.", "r²SCAN relaxation in a fixed cell, 4 runs (spin-polarised, cell with vacuum): from 5.0 min (18 atoms, 50 k-points, 4 steps) to 20 min (36 atoms, 30 k-points, 5 steps) on 16 vCPUs, summing to 38 min.", "Together these used 14 vCPU-hours.", "These runs were for 5 cuts of its faces together."]}}